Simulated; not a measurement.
{"formula": "NbVMo14", "space_group": "Cmmm", "property": "optical response and colour of a metal", "method": {"name": "r²SCAN", "program": "dft", "known_error": "In our tests on 21 metals, its reflectance near 633 nm missed the measured one by 4 percentage points in the median, but by 19 to 28 in copper, TiN and AuAl₂, and in an earlier test by 38 in VN."}, "notes": ["The spectrum is that of independent particles, without local fields or spin–orbit coupling. The free electrons' damping isn't calculated, but taken as 0.1 eV. The transitions between bands are smeared by 0.1 eV, and their lifetimes, which would smooth peaks and dips, are left out.", "A reflectance is a flat surface's at normal incidence, and the colour is that of its mirror reflection in daylight. They and ε are means over polarisations. The film is free-standing and has that mean ε, and the sunlight is AM1.5G. The sphere is far smaller than the wavelength, and a value for a range is a mean over photon energy.", "The lowest plasmon is taken as the first energy at which ε₁ rises through zero with an ε₂ under 2, or under 5 if that zero is sharp. The strongest peak of energy loss can lie far higher. Over 8 eV ε₁ often grazes zero, so the plasmon can be many eV wide, and another zero could have counted. Its energy hasn't been tested against measurement."], "structure": {"cell": {"a": 6.295, "b": 8.911, "c": 8.906}, "sites": [["Nb", "2a", 0, 0, 0], ["V", "2b", 0.5, 0, 0], ["Mo", "2c", 0.5, 0, 0.5], ["Mo", "2d", 0, 0, 0.5], ["Mo", "4e", 0.25, 0.25, 0], ["Mo", "4f", 0.25, 0.25, 0.5], ["Mo", "8n", 0, 0.2511, 0.2495], ["Mo", "8o", 0.2523, 0, 0.251]], "relaxed_in": "r²SCAN", "starting_structure": "a calculated one from the Alexandria database"}, "values": {"unscreened_plasma_energy_of_free_electrons_eV": 7.69, "least_unscreened_plasma_energy_over_polarisations_eV": 7.46, "polarisation_of_plasmon_and_onset": "none, as they are those of the mean ε", "lowest_plasmon_eV": 11.17, "interband_onset_eV": null, "reflectance_percent": {"450 nm": 59, "550 nm": 59, "633 nm": 61, "650 nm": 61}, "permittivity_at_633_nm": {"ε1": -1.1, "ε2": 30}, "interband_ε2": {"0.5 eV": 26, "0.75 eV": 22, "1 eV": 26, "1.25 eV": 30, "1.5 eV": 32, "2 eV": 29, "3 eV": 23, "5 eV": 19}, "plasmonic_quality_−ε1/ε2_at_633_nm": 0.04, "colour_CIELAB": {"L*": 82, "a*": 0, "b*": 1, "C*": 1}, "sunlight_absorbed_by_an_opaque_piece_percent": 34, "daylight_through_a_10_nm_film_percent": 14, "width_of_hyperbolic_range_eV": 0.0, "absorption_of_a_small_sphere_in_water_um2_per_um3": {"400 to 700 nm": 9.4, "700 to 1350 nm": 4.0}, "mean_interband_ε2_from_800_to_2500_nm": 27}, "ground_state": {"method": "r²SCAN", "program": "dft", "energy_above_hull_meV_per_atom": 5, "magnetic_order": "none"}, "notes_on_the_results": {"notes": ["The free electrons' plasma energy is 7.69 eV (7.8 along a, 7.8 along b and 7.5 along c). The mean ε₁ first rises through zero at 2.06 eV, but with an ε₂ of 30 that is too damped to count as a plasmon. The lowest zero that is sharp, or has little loss, is the plasmon at 11.17 eV.", "Up to 8 eV, the mean ε₂ of the transitions between bands has local peaks of 32 at 1.6 eV and 27 at 4.4 eV. It is already over 1 at 0.3 eV, the lowest energy that is looked at, so no onset is given. A clear window, in which it stays under 1 just above the plasmon, is looked for only where the plasmon lies under 5 eV.", "The absorption of a small sphere of it in water has no strong, clear peak between 0.5 and 5 eV, but rises to 22 μm² per μm³ by 5 eV. The sphere's plasmon needs ε₁ near −3.5 and a small ε₂.", "From 3.13 eV to 3.31 eV, ε₁ is negative for one polarisation and positive for another, and that is the widest of several such stretches. But to count as hyperbolic it has to be larger in size than ε₂ in both, and no such range is 0.05 eV wide. Within that stretch it comes nearest at 3.22 eV, where ε is −0.36 + 23i along a, 0.37 + 23i along b and 0.00 + 22i along c."]}, "run_times": {"this_property": ["r²SCAN single point with independent-particle optics (16 atoms, 256 k-points, 274 bands, k·p interpolation between the k-points): 9.8 min on 4 vCPUs (AMD EPYC)."]}}